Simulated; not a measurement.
{"material": "amorphous Hf₇₀Sc₃₀ oxynitride with 50% N", "nominal_atomic_percent": {"Hf": 28.23, "N": 29.84, "O": 29.84, "Sc": 12.1}, "how_its_cells_were_made": "The learned potential PET-MAD-S 1.6 cooled 6 melts of about 101 atoms (starting temperature 4200 to 4500 K) at 96 to 300 K/ps, with its pressure corrected to DFT's, to 45% of their starting temperature, and then to 300 K in a few ps. VASP, in r²SCAN+rVV10 without spin, then relaxed each glass's atoms and volume at 0 K. Springs kept the hot anions from pairing. So fast a quench leaves more disorder than a real glass has, and the composition may really crystallise or unmix.", "cell": "Number 4 of 6. One cell's values scatter about the glass's.", "atoms_in_the_cell": {"Hf": 28, "N": 30, "O": 29, "Sc": 12}, "structure": {"method": "A learned potential's quench, last relaxed in r²SCAN+rVV10 by our DFT code.", "cubic_cell_side_angstrom": 10.956, "positions_angstrom": {"Hf": [[0.23, 2.06, 7.21], [4.24, 9.09, 9.26], [5.65, 0.9, 10.11], [3.21, 8.57, 3.73], [9.01, 7.32, 6.45], [2.25, 8.58, 0.66], [9.85, 7.5, 0.81], [9.53, 4.39, 0.94], [3.71, 3.32, 8.21], [10.68, 9.93, 9.67], [7.15, 3.16, 7.67], [1.22, 4.95, 6.44], [4.11, 6.08, 6.55], [6.08, 9.12, 6.77], [6.47, 10.65, 4.07], [8.53, 10.49, 1.33], [9.43, 1.85, 4.27], [3.92, 6.09, 10.39], [9.95, 4.55, 8.73], [7.67, 9.53, 9.31], [9.19, 10.44, 6.29], [2.23, 0.66, 9.33], [6.85, 2.79, 2.5], [1.53, 2.81, 3.56], [10.08, 5.06, 3.92], [6.76, 5.88, 0.95], [3.48, 3.37, 0.97], [7.91, 7.87, 3.33]], "N": [[5.74, 4.19, 3.5], [5.86, 10.26, 8.54], [5.55, 2.38, 8.63], [4.38, 10.27, 0.12], [0.25, 3.65, 5.07], [9.19, 2.69, 7.83], [2.95, 4.18, 2.88], [2.92, 7.74, 9.94], [7.0, 9.59, 2.35], [9.66, 8.88, 2.51], [7.51, 0.47, 10.62], [4.57, 9.84, 3.19], [3.33, 4.19, 6.22], [9.06, 9.02, 10.73], [8.61, 6.38, 4.71], [10.38, 8.72, 5.93], [0.13, 4.29, 2.26], [7.6, 8.02, 7.86], [5.88, 7.2, 10.48], [8.7, 6.2, 1.84], [3.4, 7.38, 1.97], [9.06, 10.58, 8.33], [0.33, 0.9, 8.89], [6.19, 6.96, 2.53], [1.48, 10.32, 10.8], [8.49, 3.64, 3.73], [0.91, 3.92, 8.07], [4.41, 5.25, 8.61], [7.47, 9.05, 5.17], [10.59, 0.79, 5.73]], "O": [[7.76, 4.9, 8.53], [3.11, 2.38, 10.02], [2.82, 10.02, 8.06], [0.3, 8.39, 8.71], [2.54, 1.61, 7.42], [2.43, 4.89, 0.21], [6.15, 5.93, 6.41], [0.82, 7.26, 0.94], [9.96, 3.23, 10.36], [5.18, 2.05, 0.97], [8.17, 1.12, 2.7], [5.51, 1.48, 3.49], [7.94, 0.77, 5.24], [6.35, 3.23, 5.9], [4.73, 7.88, 7.56], [2.18, 9.41, 5.34], [4.94, 4.89, 0.91], [2.14, 6.74, 6.76], [4.07, 6.96, 4.68], [9.86, 5.79, 10.42], [10.25, 5.85, 7.07], [0.03, 1.47, 3.04], [5.06, 10.59, 5.75], [2.43, 1.66, 1.77], [2.9, 1.65, 4.59], [10.14, 0.52, 0.47], [0.65, 6.63, 3.81], [1.63, 9.56, 2.63], [7.53, 3.86, 0.91]], "Sc": [[4.56, 3.01, 4.74], [1.34, 8.52, 7.09], [4.17, 0.54, 2.06], [0.16, 8.61, 3.94], [5.37, 8.65, 1.51], [4.5, 5.8, 3.01], [1.62, 5.7, 2.05], [9.29, 1.48, 9.7], [0.83, 0.29, 1.61], [6.42, 6.4, 8.46], [7.07, 4.88, 4.85], [3.11, 0.16, 6.0]]}}, "density": {"method": "The volume that VASP's r²SCAN+rVV10 gave after the learned potential's quench.", "known_error": "It was 4% from the measured density (root mean square) in 45 oxide glasses and dense films.", "g_per_cm3": 8.11}, "thermal_conductivity": {"method": "Calculated by the harmonic theory of Allen and Feldman, in r²SCAN+rVV10 without spin, by our plane-wave PAW DFT code. That relaxed the cell's atoms again at its volume, to 0.003 eV/Å, and found its force constants by perturbation theory, at 500 eV and Γ. They were interpolated to 4×4×4 wavevectors, with the long-ranged forces of the Born charges. A mode's diffusivity sums its couplings to the others by the heat flux, and we gave that sum's delta function a Gaussian's standard deviation of 1.2 meV, which is four spacings of the lower half of the modes. The modes have Bose–Einstein statistics, and the structure is frozen at every temperature. Anharmonicity, the long free paths of sound waves, any electrons' heat and a film's interfaces are left out.", "known_error": "It usually reads low, and it failed its check on films. For about 55 bulk oxide glasses at room temperature, it gave a median 0.8 of the measured value, and 0.65 to 1.1 for eight in ten. About a quarter of those were measured as diffusivities, which we multiplied by our own heat capacities. For 19 oxide and nitride films the median was 0.8 too, but that range was 0.5 to 1.6, and it predicted the changes between one laboratory's films no better than assuming none. In–Zn and In–Ga–Zn oxides read 0.45 to 0.75, and no oxide of Hf or Zr could be checked. Other temperatures are nearly unchecked, and the cold values can be much lower still, as Si₃N₄'s was at 100 K.", "cautions": ["Some of these results are doubtful; see the notes after them."], "at_300_k_w_per_m_k": 0.745, "along_x_y_and_z_at_300_k_w_per_m_k": [0.749, 0.784, 0.701], "by_temperature_w_per_m_k": {"100 K": 0.386, "150 K": 0.514, "200 K": 0.615, "250 K": 0.69, "300 K": 0.745, "400 K": 0.814, "500 K": 0.852, "600 K": 0.875}, "notes_on_the_results": {"cautions": ["In this cell, some interpolated modes away from Γ are imaginary, and are left out.", "In this cell, halving or doubling the Gaussian changes the value at 100 K by 16%."]}}, "dielectric_response": {"method": "Perturbation theory in r²SCAN+rVV10 by our DFT code, on a shifted 2×2×2 mesh, with the ions' part from the harmonic modes at Γ. One soft mode can dominate that part in a cell.", "known_error": "These weren't themselves checked against measurements. In 356 oxide cells both constants were a median 2% above those of a method in VASP, whose static constant erred by about 25% against measured oxides. That one was 1.6 to 1.8 times too high for five of nine films with much La or Zr, and only 0.4 to 0.6 of the four highest measured constants, those of Nb₂O₅, SrTa₂O₆, LaLuO₃ and a bismuth borate.", "electronic_dielectric_constant": 5.78, "static_dielectric_constant": 21.9, "mean_born_charges_e": {"Hf": 4.67, "N": -3.27, "O": -2.71, "Sc": 3.81}}, "notes_on_the_results": {"remarks": ["4 of the 6 melts showed Bragg peaks at first, and ended amorphous only when cooled again, faster."]}, "run_times": ["r²SCAN+rVV10 relaxation, perturbation theory with a field and Allen–Feldman sums in our DFT code (99 atoms): 892 s on 16 vCPUs (AMD EPYC)."]}